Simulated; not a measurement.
{"formula": "Sr2InBiAs", "space_group": "P2_1/m", "property": "plasma frequency and Fermi velocity", "method": {"name": "r²SCAN+rVV10", "program": "The DFT code and BoltzTraP2 26.3.1", "known_error": "In our tests on 28 metals, its plasma frequencies missed the measured ones by 13% in the median and were mostly too high, most of all in the magnets Fe and FeSn, at 1.7 and 2.6 times the measured."}, "notes": ["BoltzTraP2 interpolated the bands from 504 irreducible k-points. The sums over the Fermi surface are at 300 K, without spin–orbit coupling. The plasma frequency is Drude's, unscreened. All electrons are taken to have one mean free path λ, which isn't calculated. Correlations that make electrons heavier are left out."], "structure": {"cell": {"a": 8.59, "b": 4.633, "c": 8.814, "beta": 116.69}, "sites": [["Sr", "2e", 0.0462, 0.25, 0.34], ["Sr", "2e", 0.5788, 0.25, 0.7117], ["In", "2e", 0.608, 0.25, 0.0944], ["Bi", "2e", 0.1433, 0.25, 0.9849], ["As", "2e", 0.7138, 0.25, 0.4318]], "relaxed_in": "r²SCAN+rVV10", "starting_structure": "a calculated one from the Alexandria database"}, "values": {"plasma_frequency_eV": 4.06, "rms_fermi_velocity_1e5_m_per_s": 10.3, "resistivity_times_mean_free_path_1e-16_ohm_m2": 31.8, "lowest_plasma_frequency_eV": 0.65, "highest_plasma_frequency_eV": 5.32, "resistivity_times_mean_free_path_along_best_axis_1e-16_ohm_m2": 19.0, "resistivity_times_mean_free_path_along_worst_axis_1e-16_ohm_m2": null}, "ground_state": {"method": "r²SCAN+rVV10", "program": "dft", "energy_above_hull_meV_per_atom": 46, "magnetic_order": "none"}, "notes_on_the_results": {"notes": ["The plasma frequency is 5.32 eV along a, 4.56 along b and 0.65 normal to the ab plane, with a root mean square of 4.06. On their own k-mesh, these sums have 0.19 states per eV and atom at the Fermi level.", "The resistivity times λ is 19.0 × 10⁻¹⁶ Ω m² along a, 24.4 along b and 1100 normal to the ab plane, with a harmonic mean of 31.8. A product of over 999 isn't given as a value, since it is only rough, and the k-mesh's noise can make it far too low."]}, "run_times": {"this_property": ["r²SCAN+rVV10 single point with band energies, 5 runs (10 atoms, 144 k-points): from 11 s (bands at 72 k-points) to 30 s (bands at 320 k-points) on 16 vCPUs, summing to 1.8 min.", "BoltzTraP2, band interpolation and Boltzmann transport, 3 runs (10 atoms): from 3 s (3 bands, 200 irreducible k-points) to 5 s (2 bands, 504 irreducible k-points) on 4 vCPUs (AMD EPYC), summing to 12 s.", "Together these used 29 vCPU-minutes."]}}